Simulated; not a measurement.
{"formula": "Rb3Au3Bi2", "space_group": "R-3m", "property": "Bader charges", "method": {"name": "r²SCAN+rVV10, with Bader's analysis of the density", "program": "our DFT code", "known_error": "In our tests on over 100 crystals, our DFT code's and VASP's mean charges of an element differed by 0.01 e in the median, and by about 0.3 e at most, in perchlorates, where our DFT code's match a calculation with all the electrons."}, "notes": ["A Bader charge is not an oxidation state: in a salt it's usually smaller, and in an alloy it also counts how the atoms share the space.", "Our own script averages the atoms' charges, and gives any maximum of the density on a bond between two like atoms of a non-metal or metalloid to those atoms.", "The values leave out spin–orbit coupling.", "The remaining notes are on the crystal's structure and ground state.", "Without spin–orbit coupling, the gap in r²SCAN+rVV10 of a compound of Pb, Bi or Po can be far wider than the real one, as it is in PbTe and Bi₂Te₃.", "With spin–orbit coupling a gap in r²SCAN+rVV10 is usually too narrow, so it needn't be nearer the real one than the gap without."], "values": {"mean_charges_e": {"Rb": 0.75, "Au": -0.51, "Bi": -0.37}, "mean_basin_volumes_Å3": {"Rb": 28.8, "Au": 30.4, "Bi": 43.4}}, "structure": {"cell": {"a": 6.427, "c": 22.165}, "sites": [["Rb", "3a", 0, 0, 0], ["Rb", "6c", 0, 0, 0.4219], ["Au", "9d", 0.5, 0, 0.5], ["Bi", "6c", 0, 0, 0.2586]], "relaxed_in": "r²SCAN+rVV10", "starting_structure": "a calculated one, made by putting other elements into a structure from the Materials Project or the Crystallography Open Database and relaxing it with the learned potential PET-OMat"}, "ground_state": {"method": "r²SCAN+rVV10", "program": "our DFT code", "energy_above_hull_meV_per_atom": 0, "magnetic_order": "none"}, "run_times": {"this_property": ["Our DFT code, r²SCAN+rVV10 single point with Bader charges (8 atoms, 196 k-points): 40 s on 4 vCPUs (Intel Xeon)."]}}